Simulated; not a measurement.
{"material": "ErZn₁₂ on Cd₂SeTe(001)", "family": "metallic compounds on III–V and II–VI semiconductors", "design": {"semiconductor": "Cd2SeTe", "face": "(001)", "contact": "ErZn12"}, "name": "ErZn₁₂ on Cd₂SeTe(001)", "semiconductor": "Cd2SeTe", "semiconductor_face": "(001)", "contact": "ErZn12", "contact_structure": "relaxed from COD 1524775", "contact_space_group": "I4/mmm", "spin": "none, so any magnetic order is left out", "terminating_element": null, "segregated_element": null, "method": "Periodic cells of alternating semiconductor and contact, each with two interfaces and its own orientation of the contact, which takes the strain. The learned potential PET-MAD chose each cell's endings and arrangement. Our DFT code then relaxed all but the semiconductor's middle in r²SCAN (PAW, 480 eV). A barrier joins r²SCAN's Fermi level to the bulk's HSE06 band edges through the electrostatic potential in that middle, with spin–orbit coupling in the valence edge. It and the interface energy are means of the cell's two interfaces. The interface energy is against the bulk semiconductor and the strained contact, whose strain energy is the learned potential's, at the chemical potentials given, which are in the middle of any range that is left free, and against the pure element for any added atoms. That with no reservoir has each cell at the potentials that favour it least, of those that the two crystals allow with the difference between the two mixed elements held as given. A relaxation has settled once its forces are under 0.12 eV/Å and the next step promises under 0.03 eV, or once they are under 0.35 eV/Å and two steps have gained under 0.03 eV.", "check_against_measurements": {"summary": "This method failed its comparison with measurements on such contacts. Against 47 published barriers of cleanly laid contacts on III–V crystals, nearly all pure metals and two on an antimony-covered face, it was 0.30 eV off (root mean square), and 0.19 eV too low on average. The difference between two contacts on one crystal was 0.22 eV off, which is worse than the 0.17 eV of predicting none, though the difference between two semiconductors under one metal did beat that. These compounds, the ordered alloys and interface energies are unchecked. So these values are this method's, and aren't known to be a real contact's.", "properties": {}}, "known_limit": "Where our DFT code holds a lanthanide's 4f shell in the core, it uses pslibrary's PAW files with an added f projector. That projector was set by agreement with VASP, so a repeat in VASP isn't wholly independent.", "notes": ["the 4f electrons of Er are held in the core, as for a trivalent atom", "every interface is clean and at 0 K; the search lets the outer 3 to 4 Å of each crystal mix, which for a reactive metal can take up most or all of the contact, as that may be only 11 Å thick", "the search is short and can miss the lowest arrangement, and the barriers have no image lowering or band bending", "the k-mesh is shifted to leave out the zone's centre, so states at a band's very edge aren't sampled; a negative barrier means that the Fermi level lies in the band, and its size is rough", "VASP supplied the band edges' small steps from the k-mesh to the true extrema, and the spin–orbit shift", "the learned potential was given Y in place of Er", "the two mixed elements' chemical potentials differ as the energies of formation of CdSe and CdTe do, or as nearly as the contact allows", "Cd₂SeTe is an ordered crystal, which stands for the alloy with equal parts", "a parent compound's calculated gap is 0.2 to 0.4 eV too narrow, so this crystal's is probably narrower than the real alloy's", "the comparison with measurements above has no II–VI crystal; in a separate one, electron barriers on ZnS, ZnTe and CdTe were nearly 0.4 eV too low"], "caution": "Some of these results are doubtful; see the notes after them.", "electron_barrier_eV": -0.04, "hole_barrier_eV": 1.14, "hse06_band_gap_eV": 1.1, "interface_energy_J_per_m2": 0.31, "interface_energy_with_no_reservoir_J_per_m2": 1.31, "values_are": "means over the cells", "cells_without_a_result": 0, "barrier_standard_error_eV": 0.1, "barrier_standard_error_is": "from the 0.14 eV by which such a contact's cells usually scatter", "chemical_potentials_against_the_elements_eV": {"Cd": -0.55, "Se": -0.95, "Te": -0.55, "Er": -1.35, "Zn": -0.11}, "cells": [{"contact_face": "(110)", "contact_strains_percent": [2.2, -5.9], "area_angstrom2": 60.8, "formula": "Cd27Er8Se16Te16Zn52", "electron_barrier_eV": 0.03, "hole_barrier_eV": 1.06, "interface_energy_J_per_m2": 0.22, "k_mesh": [4, 4, 1], "largest_force_eV_per_angstrom": 0.073, "relaxation_settled": true, "thickest_mixed_layer_angstrom": 2.2, "contact_atoms": 60, "contact_atoms_over_3.6_angstrom_from_the_semiconductors": 44, "structure_from_the_learned_potential": {"lattice_angstrom": [[4.5, 4.501, 0.0], [-9.0, 4.501, 0.0], [0.695, -2.743, 46.578]], "species": ["Zn", "Zn", "Zn", "Zn", "Zn", "Zn", "Zn", "Zn", "Zn", "Zn", "Zn", "Zn", "Zn", "Zn", "Er", "Zn", "Er", "Se", "Zn", "Se", "Cd", "Se", "Se", "Er", "Cd", "Cd", "Te", "Te", "Te", "Cd", "Cd", "Cd", "Se", "Se", "Se", "Cd", "Cd", "Cd", "Te", "Te", "Te", "Cd", "Cd", "Cd", "Se", "Se", "Se", "Cd", "Cd", "Cd", "Te", "Te", "Te", "Cd", "Cd", "Cd", "Se", "Se", "Se", "Cd", "Cd", "Cd", "Te", "Te", "Te", "Cd", "Cd", "Cd", "Se", "Se", "Se", "Cd", "Cd", "Te", "Er", "Te", "Te", "Cd", "Te", "Zn", "Zn", "Zn", "Er", "Zn", "Er", "Zn", "Zn", "Zn", "Zn", "Zn", "Zn", "Zn", "Zn", "Zn", "Zn", "Zn", "Zn", "Zn", "Zn", "Zn", "Zn", "Zn", "Zn", "Zn", "Zn", "Er", "Er", "Zn", "Zn", "Zn", "Zn", "Zn", "Zn", "Zn", "Zn", "Zn", "Zn", "Zn", "Zn"], "cartesian_positions_angstrom": [[1.69, 4.088, -19.975], [-6.279, 6.318, -19.947], [0.574, 6.393, -19.811], [-5.15, 4.052, -19.774], [-0.736, 4.259, -19.129], [-1.389, 1.499, -19.085], [-3.865, 6.213, -19.046], [-7.651, 4.351, -18.863], [-1.448, 6.6, -18.224], [-3.16, 3.899, -18.173], [0.993, 2.434, -18.14], [3.317, 3.445, -18.016], [-1.201, 2.972, -17.038], [-3.515, 7.338, -16.792], [1.158, 5.196, -16.746], [-0.084, 0.7, -16.65], [-5.818, 5.218, -16.629], [-0.653, 7.078, -15.608], [-2.909, 3.762, -15.446], [-3.828, 5.935, -14.77], [-0.506, 2.65, -14.556], [-7.707, 5.133, -14.446], [1.294, 4.618, -13.887], [-1.438, 5.68, -13.282], [-2.49, 2.616, -12.571], [2.239, 2.333, -12.464], [-4.25, 6.716, -11.232], [-0.113, 2.206, -10.864], [-4.667, 2.319, -10.829], [-4.464, 8.831, -9.338], [-4.546, 4.73, -9.269], [0.019, 4.461, -9.195], [-6.761, 4.507, -7.808], [2.298, 4.481, -7.819], [-2.287, 4.512, -7.811], [-2.25, 6.751, -6.324], [-6.75, 6.751, -6.324], [-2.25, 2.25, -6.324], [0.0, 6.751, -4.631], [-4.5, 6.751, -4.631], [0.0, 2.25, -4.631], [-4.5, 4.501, -2.94], [0.0, 0.0, -2.94], [0.0, 4.501, -2.94], [-6.75, 4.501, -1.47], [2.25, 4.501, -1.47], [-2.25, 4.501, -1.47], [-2.25, 6.751, 0.0], [-6.75, 6.751, 0.0], [-2.25, 2.25, 0.0], [0.0, 6.751, 1.693], [-4.5, 6.751, 1.693], [0.0, 2.25, 1.693], [-4.5, 4.501, 3.384], [0.0, 0.0, 3.384], [0.0, 4.501, 3.384], [-6.75, 4.501, 4.854], [2.25, 4.501, 4.854], [-2.25, 4.501, 4.854], [-2.25, 6.751, 6.324], [-6.75, 6.751, 6.324], [-2.25, 2.25, 6.324], [0.013, 6.685, 8.044], [-4.502, 6.738, 7.997], [-0.009, 2.306, 8.044], [-4.304, 4.475, 9.64], [4.217, 4.498, 9.624], [0.107, 4.497, 9.846], [-6.793, 4.526, 10.772], [-2.188, 4.466, 11.29], [2.265, 4.608, 11.406], [2.018, 2.145, 12.236], [-2.196, 6.996, 12.304], [-4.568, 6.373, 13.814], [-2.407, 4.272, 14.141], [0.028, 6.458, 14.164], [0.054, 2.475, 14.351], [2.5, 4.744, 14.593], [-6.979, 4.275, 16.014], [-4.126, 6.563, 16.418], [-1.625, 2.462, 16.95], [3.861, 4.51, 17.018], [1.643, 2.555, 17.088], [-2.677, 4.682, 17.169], [-0.406, 6.916, 17.178], [-0.541, 4.182, 18.495], [1.833, 5.284, 18.501], [-4.708, 5.467, 18.569], [-7.467, 3.925, 18.652], [-0.215, 1.592, 19.248], [-5.384, 7.952, 19.393], [-2.999, 3.349, 19.42], [-2.281, 5.949, 19.468], [-6.674, 5.837, 20.181], [-5.508, 3.616, 20.231], [1.181, 3.575, 20.31], [0.137, 5.845, 20.376], [-1.869, 1.112, 21.195], [-4.13, 5.618, 21.26], [-3.557, 8.349, 21.236], [-1.288, 3.856, 21.254], [0.598, 1.939, 22.086], [-1.673, 6.48, 22.098], [-6.014, 7.462, 22.069], [-3.781, 3.021, 22.105], [-6.083, 4.726, 23.474], [0.665, 4.727, 23.48], [-2.726, 4.721, 23.506], [-0.465, 0.223, 23.463], [-3.843, 6.966, 23.502], [-1.593, 2.468, 23.454], [-1.648, 6.436, 24.867], [0.585, 1.996, 24.867], [-3.768, 2.95, 24.9], [-6.037, 7.522, 24.854], [-3.531, 8.379, 25.677], [-1.31, 3.841, 25.68], [-4.118, 5.592, 25.806], [-1.892, 1.13, 25.698]]}, "structure_relaxed_in_r2scan": {"lattice_angstrom": [[4.5, 4.501, 0.0], [-9.0, 4.501, 0.0], [0.693, -2.746, 46.56]], "species": ["Zn", "Zn", "Zn", "Zn", "Zn", "Zn", "Zn", "Zn", "Zn", "Zn", "Zn", "Zn", "Zn", "Zn", "Er", "Zn", "Er", "Se", "Zn", "Se", "Cd", "Se", "Se", "Er", "Cd", "Cd", "Te", "Te", "Te", "Cd", "Cd", "Cd", "Se", "Se", "Se", "Cd", "Cd", "Cd", "Te", "Te", "Te", "Cd", "Cd", "Cd", "Se", "Se", "Se", "Cd", "Cd", "Cd", "Te", "Te", "Te", "Cd", "Cd", "Cd", "Se", "Se", "Se", "Cd", "Cd", "Cd", "Te", "Te", "Te", "Cd", "Cd", "Cd", "Se", "Se", "Se", "Cd", "Cd", "Te", "Er", "Te", "Te", "Cd", "Te", "Zn", "Zn", "Zn", "Er", "Zn", "Er", "Zn", "Zn", "Zn", "Zn", "Zn", "Zn", "Zn", "Zn", "Zn", "Zn", "Zn", "Zn", "Zn", "Zn", "Zn", "Zn", "Zn", "Zn", "Zn", "Zn", "Er", "Er", "Zn", "Zn", "Zn", "Zn", "Zn", "Zn", "Zn", "Zn", "Zn", "Zn", "Zn", "Zn"], "cartesian_positions_angstrom": [[1.711, 4.112, -19.955], [-6.273, 6.337, -19.952], [0.565, 6.415, -19.836], [-5.177, 4.059, -19.737], [-0.737, 4.313, -19.114], [-1.332, 1.476, -19.053], [-3.842, 6.184, -19.035], [-7.666, 4.396, -18.851], [-1.443, 6.634, -18.183], [-3.133, 3.862, -18.221], [1.021, 2.461, -18.08], [3.33, 3.422, -18.0], [-1.172, 3.003, -17.043], [-3.548, 7.292, -16.781], [1.174, 5.255, -16.773], [-0.081, 0.699, -16.634], [-5.816, 5.166, -16.632], [-0.609, 7.098, -15.554], [-2.896, 3.763, -15.476], [-3.828, 5.921, -14.743], [-0.532, 2.64, -14.55], [-7.67, 5.138, -14.46], [1.283, 4.645, -13.929], [-1.414, 5.651, -13.345], [-2.472, 2.61, -12.516], [2.226, 2.381, -12.488], [-4.274, 6.717, -11.213], [-0.079, 2.187, -10.811], [-4.715, 2.299, -10.846], [-4.469, 8.817, -9.312], [-4.566, 4.708, -9.276], [0.011, 4.478, -9.19], [-6.762, 4.501, -7.778], [2.289, 4.484, -7.794], [-2.304, 4.509, -7.798], [-2.25, 6.751, -6.324], [-6.75, 6.751, -6.324], [-2.25, 2.25, -6.324], [0.0, 6.751, -4.631], [-4.5, 6.751, -4.631], [0.0, 2.25, -4.631], [-4.5, 4.501, -2.94], [0.0, 0.0, -2.94], [0.0, 4.501, -2.94], [-6.75, 4.501, -1.47], [2.25, 4.501, -1.47], [-2.25, 4.501, -1.47], [-2.25, 6.751, 0.0], [-6.75, 6.751, 0.0], [-2.25, 2.25, 0.0], [0.0, 6.751, 1.693], [-4.5, 6.751, 1.693], [0.0, 2.25, 1.693], [-4.5, 4.501, 3.384], [0.0, 0.0, 3.384], [0.0, 4.501, 3.384], [-6.75, 4.501, 4.854], [2.25, 4.501, 4.854], [-2.25, 4.501, 4.854], [-2.25, 6.751, 6.324], [-6.75, 6.751, 6.324], [-2.25, 2.25, 6.324], [0.011, 6.691, 8.036], [-4.5, 6.721, 7.992], [-0.012, 2.277, 8.027], [-4.309, 4.471, 9.681], [4.212, 4.47, 9.646], [0.098, 4.478, 9.827], [-6.808, 4.537, 10.782], [-2.166, 4.431, 11.282], [2.235, 4.609, 11.381], [1.966, 2.171, 12.273], [-2.182, 6.974, 12.286], [-4.557, 6.282, 13.69], [-2.413, 4.24, 14.139], [0.005, 6.48, 14.186], [-0.016, 2.437, 14.44], [2.393, 4.707, 14.742], [-7.024, 4.233, 16.044], [-4.271, 6.495, 16.29], [-1.619, 2.497, 16.98], [3.852, 4.424, 17.01], [1.638, 2.511, 17.129], [-2.677, 4.731, 17.168], [-0.369, 6.98, 17.216], [-0.489, 4.239, 18.415], [1.856, 5.233, 18.469], [-4.704, 5.48, 18.554], [-7.45, 3.938, 18.672], [-0.273, 1.649, 19.207], [-5.37, 7.934, 19.412], [-2.937, 3.323, 19.413], [-2.27, 5.964, 19.454], [-6.673, 5.833, 20.188], [-5.48, 3.632, 20.254], [1.174, 3.581, 20.304], [0.165, 5.864, 20.368], [-1.832, 1.089, 21.222], [-4.09, 5.605, 21.26], [-3.556, 8.387, 21.253], [-1.301, 3.935, 21.288], [0.617, 1.981, 22.123], [-1.638, 6.487, 22.117], [-6.011, 7.47, 22.074], [-3.743, 3.014, 22.106], [-6.05, 4.731, 23.445], [0.686, 4.735, 23.491], [-2.72, 4.73, 23.524], [-0.467, 0.242, 23.461], [-3.834, 6.969, 23.479], [-1.581, 2.481, 23.474], [-1.62, 6.478, 24.818], [0.626, 2.007, 24.841], [-3.762, 2.932, 24.886], [-6.002, 7.504, 24.83], [-3.529, 8.424, 25.641], [-1.3, 3.878, 25.674], [-4.064, 5.556, 25.759], [-1.876, 1.116, 25.691]]}}, {"contact_face": "(211)", "contact_strains_percent": [2.1, -5.2], "area_angstrom2": 60.8, "formula": "Cd24Er8Se13Te15Zn50", "electron_barrier_eV": -0.11, "hole_barrier_eV": 1.21, "interface_energy_J_per_m2": 0.41, "rough_electron_barriers_at_the_semiconductors_upper_and_lower_faces_from_the_field_in_its_middle_eV": [0.08, -0.3], "k_mesh": [4, 4, 1], "largest_force_eV_per_angstrom": 0.081, "relaxation_settled": true, "thickest_mixed_layer_angstrom": 2.1, "contact_atoms": 58, "contact_atoms_over_3.6_angstrom_from_the_semiconductors": 41, "structure_from_the_learned_potential": {"lattice_angstrom": [[-4.5, 4.501, 0.0], [-9.0, -4.501, 0.0], [0.52, 2.538, 42.591]], "species": ["Zn", "Zn", "Zn", "Zn", "Zn", "Zn", "Zn", "Zn", "Zn", "Zn", "Er", "Zn", "Er", "Se", "Zn", "Zn", "Te", "Te", "Te", "Cd", "Cd", "Cd", "Se", "Se", "Se", "Cd", "Cd", "Cd", "Te", "Te", "Te", "Cd", "Cd", "Cd", "Se", "Se", "Se", "Cd", "Cd", "Cd", "Te", "Te", "Te", "Cd", "Cd", "Cd", "Se", "Se", "Se", "Cd", "Cd", "Cd", "Te", "Te", "Te", "Cd", "Cd", "Cd", "Se", "Se", "Se", "Cd", "Cd", "Te", "Er", "Te", "Te", "Er", "Cd", "Er", "Zn", "Zn", "Zn", "Zn", "Zn", "Zn", "Zn", "Zn", "Zn", "Zn", "Zn", "Er", "Zn", "Zn", "Zn", "Zn", "Zn", "Zn", "Zn", "Zn", "Zn", "Zn", "Zn", "Zn", "Er", "Zn", "Zn", "Zn", "Zn", "Zn", "Zn", "Zn", "Zn", "Zn", "Zn", "Zn", "Zn", "Er", "Zn", "Zn"], "cartesian_positions_angstrom": [[-6.107, 3.725, -16.52], [-4.963, 1.599, -15.78], [-7.317, -2.5, -15.83], [-4.22, -1.0, -15.789], [-6.7, -0.272, -15.07], [-9.513, 1.099, -15.125], [-2.569, 1.111, -15.198], [-9.764, -1.535, -14.69], [-9.151, -4.069, -14.657], [-12.41, -1.419, -13.774], [-6.841, 2.587, -13.46], [-4.253, 0.391, -13.499], [-7.02, -2.792, -12.893], [-6.555, -0.065, -12.563], [-9.042, -0.041, -12.88], [-1.725, 1.108, -12.756], [-4.514, 2.555, -11.234], [-4.502, -2.338, -11.011], [-9.25, -2.264, -10.84], [-4.499, 0.176, -9.531], [-8.943, 0.072, -9.133], [-4.519, 4.491, -9.125], [-11.242, 0.0, -7.774], [-6.646, 0.006, -7.85], [-2.346, -0.002, -7.852], [-2.25, 2.25, -6.324], [-6.75, -2.25, -6.324], [-6.75, 2.25, -6.324], [-9.0, -2.25, -4.631], [-9.0, 2.25, -4.631], [-4.5, 2.25, -4.631], [-9.0, 0.0, -2.94], [-4.5, 0.0, -2.94], [0.0, 0.0, -2.94], [-11.251, 0.0, -1.47], [-6.75, 0.0, -1.47], [-2.25, 0.0, -1.47], [-2.25, 2.25, 0.0], [-6.75, -2.25, 0.0], [-6.75, 2.25, 0.0], [-9.0, -2.25, 1.693], [-9.0, 2.25, 1.693], [-4.5, 2.25, 1.693], [-9.0, 0.0, 3.384], [-4.5, 0.0, 3.384], [0.0, 0.0, 3.384], [-11.251, 0.0, 4.854], [-6.75, 0.0, 4.854], [-2.25, 0.0, 4.854], [-2.25, 2.25, 6.324], [-6.75, -2.25, 6.324], [-6.75, 2.25, 6.324], [-9.021, -2.286, 8.054], [-8.999, 2.208, 7.99], [-4.483, 2.129, 8.035], [-0.144, -0.108, 9.647], [-8.831, -0.021, 9.706], [-4.466, -0.163, 9.791], [-11.288, 0.242, 11.027], [-6.659, 0.383, 11.083], [-2.243, -0.201, 11.367], [-11.203, -2.216, 11.704], [-6.648, -0.192, 13.568], [-8.801, 2.023, 13.606], [-11.424, 0.328, 13.851], [-4.432, 2.385, 13.987], [-9.377, -2.188, 14.106], [-2.408, -0.195, 14.622], [-5.913, -1.324, 15.961], [-8.377, 0.593, 16.261], [-3.999, 3.308, 16.463], [-11.278, 0.58, 16.772], [-10.505, -1.757, 16.911], [-1.318, 0.278, 17.406], [-3.68, -1.064, 17.444], [-5.95, 2.194, 17.592], [-8.177, -2.219, 17.868], [-3.57, 1.328, 18.195], [-6.451, -0.146, 18.509], [-5.742, -2.56, 18.574], [-9.28, -0.358, 19.103], [-12.446, -0.444, 19.462], [-10.179, -2.702, 19.477], [-7.852, 1.76, 19.451], [-2.082, -0.568, 19.743], [-5.47, 1.754, 20.274], [-4.773, -0.763, 20.327], [-7.848, -2.158, 20.616], [-9.897, 1.24, 21.001], [-3.145, 1.26, 21.048], [-7.509, 0.164, 21.494], [-10.431, -1.233, 21.617], [-0.812, 0.72, 21.811], [-4.188, 3.023, 22.452], [-7.366, 2.95, 22.631], [-5.123, 0.686, 22.602], [-11.874, 0.652, 22.63], [-6.079, -1.639, 22.778], [-9.475, 0.689, 23.448], [-8.759, -1.838, 23.414], [-2.792, 1.202, 23.845], [-0.394, 0.171, 24.265], [-7.111, 0.181, 24.173], [-11.604, -0.985, 24.731], [-5.368, 2.14, 24.882], [-4.773, -0.422, 24.882], [-8.249, 1.933, 25.603], [-6.885, -2.683, 25.729], [-9.147, -0.464, 25.639], [-2.382, -0.438, 25.882]]}, "structure_relaxed_in_r2scan": {"lattice_angstrom": [[-4.5, 4.501, 0.0], [-9.0, -4.501, 0.0], [0.484, 2.513, 42.555]], "species": ["Zn", "Zn", "Zn", "Zn", "Zn", "Zn", "Zn", "Zn", "Zn", "Zn", "Er", "Zn", "Er", "Se", "Zn", "Zn", "Te", "Te", "Te", "Cd", "Cd", "Cd", "Se", "Se", "Se", "Cd", "Cd", "Cd", "Te", "Te", "Te", "Cd", "Cd", "Cd", "Se", "Se", "Se", "Cd", "Cd", "Cd", "Te", "Te", "Te", "Cd", "Cd", "Cd", "Se", "Se", "Se", "Cd", "Cd", "Cd", "Te", "Te", "Te", "Cd", "Cd", "Cd", "Se", "Se", "Se", "Cd", "Cd", "Te", "Er", "Te", "Te", "Er", "Cd", "Er", "Zn", "Zn", "Zn", "Zn", "Zn", "Zn", "Zn", "Zn", "Zn", "Zn", "Zn", "Er", "Zn", "Zn", "Zn", "Zn", "Zn", "Zn", "Zn", "Zn", "Zn", "Zn", "Zn", "Zn", "Er", "Zn", "Zn", "Zn", "Zn", "Zn", "Zn", "Zn", "Zn", "Zn", "Zn", "Zn", "Zn", "Er", "Zn", "Zn"], "cartesian_positions_angstrom": [[-6.097, 3.743, -16.498], [-4.945, 1.598, -15.774], [-7.325, -2.515, -15.78], [-4.19, -0.967, -15.766], [-6.685, -0.257, -15.067], [-9.556, 1.146, -15.094], [-2.547, 1.154, -15.2], [-9.779, -1.551, -14.651], [-9.121, -4.089, -14.633], [-12.366, -1.439, -13.744], [-6.825, 2.578, -13.486], [-4.181, 0.387, -13.435], [-7.074, -2.765, -12.861], [-6.567, -0.077, -12.596], [-9.05, -0.009, -12.885], [-1.695, 0.976, -12.726], [-4.571, 2.592, -11.233], [-4.516, -2.345, -11.009], [-9.282, -2.278, -10.817], [-4.499, 0.201, -9.554], [-8.934, 0.062, -9.143], [-4.526, 4.506, -9.105], [-11.236, -0.001, -7.756], [-6.639, 0.004, -7.831], [-2.366, -0.002, -7.824], [-2.25, 2.25, -6.324], [-6.75, -2.25, -6.324], [-6.75, 2.25, -6.324], [-9.0, -2.25, -4.631], [-9.0, 2.25, -4.631], [-4.5, 2.25, -4.631], [-9.0, 0.0, -2.94], [-4.5, 0.0, -2.94], [0.0, 0.0, -2.94], [-11.251, 0.0, -1.47], [-6.75, 0.0, -1.47], [-2.25, 0.0, -1.47], [-2.25, 2.25, 0.0], [-6.75, -2.25, 0.0], [-6.75, 2.25, 0.0], [-9.0, -2.25, 1.693], [-9.0, 2.25, 1.693], [-4.5, 2.25, 1.693], [-9.0, 0.0, 3.384], [-4.5, 0.0, 3.384], [0.0, 0.0, 3.384], [-11.251, 0.0, 4.854], [-6.75, 0.0, 4.854], [-2.25, 0.0, 4.854], [-2.25, 2.25, 6.324], [-6.75, -2.25, 6.324], [-6.75, 2.25, 6.324], [-9.019, -2.291, 8.048], [-8.998, 2.178, 7.976], [-4.484, 2.127, 8.03], [-0.134, -0.109, 9.678], [-8.851, -0.03, 9.749], [-4.476, -0.195, 9.79], [-11.294, 0.231, 11.063], [-6.652, 0.357, 11.084], [-2.264, -0.25, 11.346], [-11.185, -2.252, 11.672], [-6.694, -0.174, 13.609], [-8.797, 2.02, 13.596], [-11.373, 0.272, 13.901], [-4.404, 2.373, 14.04], [-9.347, -2.284, 13.975], [-2.388, -0.204, 14.578], [-5.924, -1.346, 15.962], [-8.338, 0.656, 16.275], [-3.946, 3.27, 16.51], [-11.224, 0.562, 16.8], [-10.427, -1.751, 16.828], [-1.296, 0.308, 17.343], [-3.649, -1.032, 17.385], [-5.899, 2.233, 17.66], [-8.146, -2.204, 17.838], [-3.545, 1.347, 18.231], [-6.464, -0.113, 18.525], [-5.709, -2.505, 18.545], [-9.312, -0.33, 19.034], [-12.476, -0.431, 19.449], [-10.151, -2.677, 19.45], [-7.856, 1.787, 19.455], [-2.077, -0.535, 19.715], [-5.501, 1.775, 20.335], [-4.785, -0.732, 20.34], [-7.789, -2.123, 20.541], [-9.893, 1.256, 20.993], [-3.148, 1.293, 21.016], [-7.54, 0.196, 21.516], [-10.417, -1.21, 21.566], [-0.844, 0.737, 21.811], [-4.212, 3.024, 22.434], [-7.385, 2.97, 22.647], [-5.129, 0.695, 22.628], [-11.883, 0.652, 22.615], [-6.099, -1.619, 22.756], [-9.483, 0.693, 23.436], [-8.804, -1.835, 23.419], [-2.806, 1.199, 23.822], [-0.434, 0.149, 24.24], [-7.136, 0.188, 24.182], [-11.653, -0.992, 24.744], [-5.393, 2.137, 24.873], [-4.796, -0.441, 24.882], [-8.274, 1.917, 25.656], [-6.898, -2.696, 25.708], [-9.155, -0.486, 25.626], [-2.416, -0.43, 25.895]]}}], "notes_on_the_results": {"notes": ["in cells 1 and 2 the two interfaces together are rich in the semiconductor's anions, as the search could choose among a face's endings and add atoms; a real contact with fewer to draw on could have another barrier", "at electron barriers under 0.14 eV the Fermi level is inside r²SCAN's own conduction band, whose electrons may hold the barrier up", "in all of its cells the two crystals have mixed, so the interface isn't abrupt: the barrier there is that of the mixed layer found, and not of the contact's own crystal and face, and the interface energy includes the heat of that reaction, as far as this thin cell and short search let it go", "the search could add or remove atoms at the chemical potentials given, as if from a reservoir, and the interface energy includes what that gained; had the two crystals been their only source, with pure elements left over or the alloy's proportions shifted, the same cells would give 1.31 J/m², or less if those elements reacted in turn", "along (001) this ordered alloy is a stack of pure planes, and the search tried only three of each face's four endings, so which parent compound's layer meets the contact, and a surplus of up to a plane, may come from that limit or from only a slight preference"]}, "run_times": ["structure search with the learned potential PET-MAD, 2 runs (110 to 119 atoms): 765 to 973 s each on 16 vCPUs (AMD EPYC).", "r²SCAN relaxation in our DFT code, 2 runs (110 to 119 atoms): 168 to 233 s each on 16 vCPUs (Intel Xeon).", "r²SCAN single point in our DFT code (119 atoms): 2,423 s on 16 vCPUs (Intel Xeon).", "r²SCAN single point in our DFT code (110 atoms): 268 s on 16 vCPUs (Intel Xeon)."]}